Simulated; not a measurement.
{"formula": "CaCu2Ga2", "space_group": "P4/nmm", "property": "electric field gradients and quadrupole couplings", "method": {"name": "r²SCAN", "program": "dft", "known_error": "In our tests on 74 crystals, 83 quadrupole couplings of various elements lay typically 10% from the measured ones, and within 25% four times in five, though small ones can be far off."}, "notes": ["The gradients are for atoms at rest. Vzz is the tensor's principal value of largest size. A coupling is the size of eQVzz/h, for the isotope's tabulated quadrupole moment Q (Stone, IAEA, INDC(NDS)-0833, 2021). A site's number counts its element's sites in the structure's order."], "caution": "Some of these results are doubtful; see the notes after them.", "structure": {"origin_choice": 2, "cell": {"a": 4.145, "c": 10.137}, "sites": [["Ca", "2c", 0.25, 0.25, 0.2482], ["Cu", "2a", 0.75, 0.25, 0], ["Cu", "2c", 0.25, 0.25, 0.6343], ["Ga", "2b", 0.75, 0.25, 0.5], ["Ga", "2c", 0.25, 0.25, 0.8751]], "relaxed_in": "r²SCAN", "starting_structure": "a calculated one from the Alexandria database"}, "values": {"sites": {"Ca": {"Vzz_1e21_V_per_m2": 0.72, "asymmetry": 0.0, "isotope": "43Ca", "quadrupole_coupling_size_MHz": 0.707, "highest_NQR_line_MHz": 0.152}, "Cu1": {"Vzz_1e21_V_per_m2": 1.26, "asymmetry": 0.0, "Vzz_axis": "along c", "isotope": "63Cu", "quadrupole_coupling_size_MHz": 6.73, "highest_NQR_line_MHz": 3.36}, "Cu2": {"Vzz_1e21_V_per_m2": -0.44, "asymmetry": 0.0, "Vzz_axis": "along c (towards a neighbouring Ga)", "isotope": "63Cu", "quadrupole_coupling_size_MHz": 2.36, "highest_NQR_line_MHz": 1.18}, "Ga1": {"Vzz_1e21_V_per_m2": -3.78, "asymmetry": 0.0, "isotope": "69Ga", "quadrupole_coupling_size_MHz": 15.6, "highest_NQR_line_MHz": 7.81}, "Ga2": {"Vzz_1e21_V_per_m2": null}}}, "ground_state": {"method": "r²SCAN", "program": "dft", "energy_above_hull_meV_per_atom": 22, "magnetic_order": "none"}, "notes_on_the_results": {"notes": ["In 10²¹ V/m², Vzz comes out as +0.33 (asymmetry 0.00) at Ga2. That isn't given as a value, since it changes much with the k-points.", "At Cu1, a coarser mesh of k-points changes the gradient by 6%.", "By Löwdin's projections, Cu1's d orbitals hold 9.70 electrons, and dxy + dx²−y² − (dxz + dyz)/2 − dz² is −0.01, with z along the axis of Vzz; Cu2's d orbitals hold 9.70 electrons, and dxy + dx²−y² − (dxz + dyz)/2 − dz² is −0.01, with z along the axis of Vzz. These counts move charge from anions to cations, so they compare only between sites with like neighbours, and to about 0.03 electron. A positive imbalance makes Vzz more positive, but uneven p orbitals, which aren't counted, often outweigh it.", "At Ca and Ga1, a coarser mesh of k-points may change the gradient by up to a quarter, or by 0.04 × 10²¹ V/m² where it is small."]}, "run_times": {"this_property": ["r²SCAN single point with electric field gradients, 2 runs (10 atoms): 13 s (1,152 k-points) and 26 s (2,250 k-points) on 16 vCPUs (AMD EPYC).", "r²SCAN single point (10 atoms, 486 k-points): 31 s on 4 vCPUs (AMD EPYC).", "Together these used 12 vCPU-minutes."]}}